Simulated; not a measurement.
{"formula": "CdGaAlS4", "space_group": "I-4", "property": "band gap", "method": {"name": "HSE06, without phonons or spin–orbit coupling, but for the values that name the coupling", "program": "dft", "known_error": "In our tests on 150 semiconductors to which it gave 1 to 4 eV, HSE06 missed the measured gap by 0.3 eV on average, and was up to about 1 eV too narrow in ionic ones."}, "structure": {"cell": {"a": 5.602, "c": 10.153}, "sites": [["Cd", "2a", 0, 0, 0], ["Ga", "2b", 0, 0, 0.5], ["Al", "2c", 0, 0.5, 0.25], ["S", "8g", 0.2239, 0.2361, 0.3641]], "relaxed_in": "r²SCAN", "starting_structure": "a calculated one, made by putting other elements into a structure from the Materials Project or the Crystallography Open Database and relaxing it with the learned potential PET-OMat"}, "values": {"band_gap_eV": 3.57, "gap_type": "direct", "valence_top_at": "Γ", "conduction_bottom_at": "Γ", "least_direct_gap_eV": 3.57, "band_gap_with_spin_orbit_eV": 3.56}, "ground_state": {"method": "r²SCAN", "program": "dft", "energy_above_hull_meV_per_atom": 1, "band_gap_eV": 2.98, "magnetic_order": "none"}, "notes_on_the_results": {"notes": ["The gap with spin–orbit coupling is HSE06's, less the 0.01 eV that the coupling takes from the gap in r²SCAN on this structure."]}, "run_times": {"this_property": ["HSE06 single point with band energies (7 atoms, 4×4×4 k-mesh, bands at 2 k-points): 12 s on 16 vCPUs (Intel Xeon).", "r²SCAN+SOC single point with band energies (7 atoms, 4×4×4 k-mesh, with a search for the band edges over many further k-points): 11 s on 16 vCPUs (Intel Xeon).", "Together these used 6.1 vCPU-minutes.", "Of these, the runs added for a study of the band edges with spin–orbit coupling (methods run: r²SCAN+SOC) used 2.9 vCPU-minutes.", "A calculation may also rest on runs that weren't added for it."]}}